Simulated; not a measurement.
{"formula": "Ba3Bi2(PO4)4", "space_group": "C2/c", "property": "band gap", "method": {"name": "HSE06, without phonons or spin–orbit coupling, but for the values that name the coupling", "program": "dft", "known_error": "In our tests on 56 compounds of Tl, Pb or Bi, HSE06 without spin–orbit coupling missed the measured gap by 0.5 eV on average, and was usually too wide."}, "notes": ["The change that spin–orbit coupling makes to the gap is from HSE06 made self-consistent with it.", "HSE06's band edges weren't searched for again with the coupling, so its gap with that may really be narrower.", "In our tests on 16 gaps under 4 eV, HSE06 with the coupling was 0.2 eV narrower than measured on average, and it can be 1 eV narrower in an ionic crystal.", "Coordinates of k are in the reciprocal axes of the conventional cell."], "caution": "The crystal's structure or ground state is in some doubt; see the notes after the results.", "structure": {"cell": {"a": 20.474, "b": 8.804, "c": 8.739, "beta": 109.99}, "sites": [["Ba", "4e", 0, 0.0548, 0.25], ["Ba", "8f", 0.2166, 0.0622, 0.7744], ["Bi", "8f", 0.0812, 0.4418, 0.6843], ["P", "8f", 0.1112, 0.2127, 0.9876], ["P", "8f", 0.1447, 0.3061, 0.4508], ["O", "8f", 0.0651, 0.319, 0.4031], ["O", "8f", 0.0737, 0.0889, 0.0467], ["O", "8f", 0.0795, 0.3736, -0.0034], ["O", "8f", 0.0949, 0.1934, 0.7987], ["O", "8f", 0.1695, 0.4263, 0.3517], ["O", "8f", 0.1733, 0.358, 0.6347], ["O", "8f", 0.1708, 0.1485, 0.4386], ["O", "8f", 0.1896, 0.2079, 0.0731]], "relaxed_in": "r²SCAN", "starting_structure": "a measured one from the Crystallography Open Database"}, "values": {"band_gap_eV": 5.54, "gap_type": "direct", "valence_top_at": "Γ", "conduction_bottom_at": "Γ", "least_direct_gap_eV": 5.54, "band_gap_with_spin_orbit_eV": 4.75, "least_direct_gap_with_spin_orbit_eV": 4.75}, "ground_state": {"method": "r²SCAN", "program": "dft", "energy_above_hull_meV_per_atom": 0, "band_gap_eV": 4.54, "band_gap_with_spin_orbit_eV": 3.76, "magnetic_order": "none"}, "notes_on_the_results": {"notes": ["The valence bands are as high at a point near k = (0.09, 0, 0.39), to within 0.01 eV.", "The conduction bands are as low at the zone-boundary point k = (1, 0, 0), to within 0.01 eV.", "The remaining notes are on the crystal's structure and ground state.", "The ground state's band edges weren't searched for again with spin–orbit coupling, so its gap with that may be too wide."]}, "run_times": {"this_property": ["HSE06 single point with band energies, 2 runs (50 atoms): 36 s (6 k-points, bands at 2 k-points) and 81 s (9 k-points, bands at 6 k-points) on 16 vCPUs (AMD EPYC).", "HSE06+SOC single point with band energies (50 atoms, 6 k-points, bands at 2 k-points): 8.6 min on 32 vCPUs (Intel Xeon).", "Together these used 5.1 vCPU-hours."]}}